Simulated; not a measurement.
{"formula": "Ba5Ag2Zn", "space_group": "I4/mcm", "property": "orbital make-up of the electronic states", "method": {"name": "r²SCAN, with Löwdin's projections of the states", "program": "our DFT code", "known_error": "In our tests on 61 crystals, our DFT code and VASP agreed within 0.05 eV on a centre and 1 point on a share nine times in ten, but another choice of orbitals often changes a share by 10 to 60% of itself, and typically moves a centre by 0.1 eV, or by 0.3 for an early metal's d and 0.7 for a metal's p."}, "notes": ["Our DFT code projects the states on free atoms' orbitals, made orthogonal by Löwdin's method, and our own script averages over energy, so counts and shares are approximate.", "The remaining notes are on the crystal's structure and ground state.", "r²SCAN can give a metal moments that are too large, or that the real one lacks, and can choose the wrong order."], "structure": {"cell": {"a": 8.91, "c": 16.747}, "sites": [["Ba", "4c", 0, 0, 0], ["Ba", "16l", 0.1725, 0.6725, 0.1433], ["Ag", "8h", 0.3858, 0.8858, 0], ["Zn", "4a", 0, 0, 0.25]], "relaxed_in": "r²SCAN", "starting_structure": "a calculated one from the Alexandria database"}, "values": {"filled_shells": null, "shares_at_the_fermi_level_percent": null}, "ground_state": {"method": "r²SCAN", "program": "our DFT code", "energy_above_hull_meV_per_atom": 28, "magnetic_order": "ferromagnetic"}, "notes_on_the_results": {"notes": ["A run for this analysis departs from the ground state's: a moment differs by 0.52 μB. So one of the two isn't converged, or they are in different states. For that reason its figures, which follow, don't count as the crystal's values. Filled states per atom, of the shells that this analysis covers, with their centre, and in brackets their mean energies around the 10% and the 90% mark: Ba 5p, 6.0 electrons at −14.66 eV (−14.95 to −14.45); Ag 4d, 9.9 electrons at −5.04 eV (−5.42 to −4.68); Zn 3d, 10.0 electrons at −7.11 eV (−7.15 to −7.07). Energies are from the Fermi level, and states are counted down to −12 eV, or −17 for Ba 5p and Zn 3d. A shell may have gaps between its marks, and a little weight in a distant band can pull either one far out.", "A run for this analysis departs from the ground state's: a moment differs by 0.52 μB. So one of the two isn't converged, or they are in different states. For that reason its figures, which follow, don't count as the crystal's values. States at the Fermi level, per eV and per atom of each element: Ba 5d 0.861, Ag 4d 0.023 and Zn 3d 0.004. So the states there are 76% Ba 5d, 1% Ag 4d and 23% in other orbitals. The d shell of Ba is wide enough to take in part of its neighbours' states, so its share can be too high. All the states, of both spins, per eV and atom: 0.710 at the Fermi level. Below it they average 0.666 over 0.3 eV and 0.645 over 1.5 eV, and above it 1.365 and 1.544. Within 1.5 eV of the Fermi level, and averaged over about 0.1 eV, that density is highest (2.13) at +1.20 eV. It is lowest (0.36) at −1.10 eV."]}, "run_times": {"this_property": ["Our DFT code, r²SCAN single point with density of states, 8 runs (16 atoms, 9×9×9 k-mesh for the density of states, spin-polarised): from 2.2 min to 6.8 min (both of those: 5×5×5 k-mesh) on 16 vCPUs (AMD EPYC), summing to 38 min.", "Of these, the runs added for the analysis of the shells (methods run: r²SCAN) used 4.8 vCPU-hours.", "Of these, the runs added for the analysis of the Fermi level (methods run: r²SCAN) used 5.4 vCPU-hours.", "A calculation may also rest on runs that weren't added for it."]}}